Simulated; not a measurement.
{"formula": "InSe", "space_group": "R3m", "property": "a dopant's or impurity's charge states, levels and formation energy", "of": {"defect": "interstitial Cr"}, "series": ["Guests between the atoms in InSe (R3m)", "Cr between the atoms in different crystals"], "results": {"r²SCAN+rVV10": {"method": {"name": "r²SCAN+rVV10 supercell at one k-point, searched from several starting structures in PBEsol, corrected for its size, and set against HSE06's band edges, with the energies of the states that are stable or nearly so from a larger supercell of 128 atoms at four k-points", "program": "VASP 6.6.1 for the supercells and the alignment of the band edges, and our DFT code for the host's permittivities, gap in HSE06 and competing phases, with our own scripts for the search, the relaxations and the size correction", "known_error": "As it's run here, against 10 measured levels of interstitials (all in Si or Ge), this method was 0.08 eV off on average, or 7% of the gap (18% at worst), where guessing mid-gap is 27% off. Any that it didn't find in the gap (2) count as at its edge. That passed our mark. The tests of the method as it's run here weren't blind: the calculation, and our rules for which values count, were refined after results on those cases had been seen, though nothing was fitted to them. Formation energies were checked only for 8 interstitial 3d metals in Si, and were 0.43 eV (16%) from measured ones on average, and mostly too low.", "formation_energies": "They are VASP's, all raised by 0.02 eV, which is our DFT code's difference from it on single points at a charge of +1, each with its own elements. That is because VASP's PAW files here are lighter."}, "values": {"host_band_gap_in_HSE06_eV": 1.16, "stable_charges": [2, 1, 0], "further_charges_may_be_stable": true, "transition_levels": [{"charges": "+2/+1", "above_valence_band_eV": 0.23, "below_conduction_band_eV": 0.93}, {"charges": "+1/0", "above_valence_band_eV": null, "below_conduction_band_eV": null}], "formation_energy_with_fermi_level_at_valence_band_top_eV": {"+3": 0.91, "+2": 0.28, "+1": 0.51, "0": null}, "formation_energy_with_fermi_level_in_mid_gap_eV": 1.09, "growth_for_these_energies": {"favours_the_defect": "most", "chemical_potentials_from_elements_at_0_K_eV": {"Cr": -0.2}, "in_equilibrium_with": ["elemental In", "solid Cr₃Se₄ from the Materials Project"]}, "unpaired_electrons": {"+2": 4, "+1": 5}, "capture_of_a_carrier": {"check_of_the_relaxation_energy": {"method": "r²SCAN+rVV10 in VASP, on its own structures, corrected for each cell's size", "in_the_first_supercell_at_one_k_point_eV": 0.13, "in_128_atoms_with_four_k_points_eV": 0.15}, "charge_before": 2, "captures": "electron", "zero_phonon_line_eV": 0.93, "relaxation_energy_eV": 0.13, "mean_phonon_energy_meV": 18, "huang_rhys_factor": 7.2, "classical_barrier_to_nonradiative_capture_eV": 1.26, "emission_peak_if_radiative_eV": 0.8, "emission_width_at_300_K_eV": 0.19}}, "bader_charges": {"method": "Bader's partition of r²SCAN+rVV10's density in our DFT code, on VASP's structures and spins, in units of e. They are usually much smaller than formal charges.", "by_the_cell's_charge": {"+2": {"guest": 1.17, "nearest_neighbours": [{"element": "In", "count": 1, "mean_charge": 0.7, "in_the_perfect_crystal": 0.77}, {"element": "Se", "count": 6, "mean_charge": -0.85, "in_the_perfect_crystal": -0.77}]}, "+1": {"guest": 0.96, "nearest_neighbours": [{"element": "In", "count": 1, "mean_charge": 0.7, "in_the_perfect_crystal": 0.77}, {"element": "Se", "count": 6, "mean_charge": -0.85, "in_the_perfect_crystal": -0.77}]}}}, "second_code": {"method": "Our DFT code repeated the stable states in r²SCAN+rVV10 as single points on VASP's structures and spins, with its own PAW files and its own energies of the elements. It then searched each for a lower electronic state, with the spin free and the atoms held. The structures, the band edges, any change in a larger supercell and any hydrogen-like estimate are taken from the first calculation, so those aren't checked.", "levels_above_valence_band": {"(+2/+1)": {"VASP_eV": 0.23, "dft_eV": 0.27, "difference_as_percent_of_the_gap": 3.6}}, "formation_energy_from_the_elements_in_mid_gap": {"VASP_eV": 0.88, "dft_eV": 0.89, "difference_as_percent": 1.9}, "search_by_charge": {"+2": "It found no state more than 0.05 eV lower.", "+1": "It found no state more than 0.05 eV lower."}}}, "HSE06": {"method": {"name": "HSE06 supercell at one k-point, with the atoms relaxed from where r²SCAN+rVV10 left them after a search in PBEsol, and also from where the other hybrid did, and corrected for its size, with r²SCAN+rVV10's changes of energy in a larger supercell of 128 atoms at four k-points", "program": "Our DFT code, after the semilocal runs in VASP 6.6.1, with our own scripts for the search, the relaxations and the size correction", "known_error": "As it's run here, against 9 measured levels of interstitials (all in Si or Ge), this method was 0.13 eV off on average, or 12% of the gap (28% at worst), where guessing mid-gap is 26% off. Any that it didn't find in the gap (2) count as at its edge. That missed our pass mark, since it lacked over a fifth of the levels. It gave no value for 1 more. The tests of the method as it's run here weren't blind: the calculation, and our rules for which values count, were refined after results on those cases had been seen, though nothing was fitted to them."}, "values": {"host_band_gap_eV": 1.15, "stable_charges": [2, 1, 0], "further_charges_may_be_stable": true, "transition_levels": [{"charges": "+2/+1", "above_valence_band_eV": 0.33, "below_conduction_band_eV": 0.82}, {"charges": "+1/0", "above_valence_band_eV": null, "below_conduction_band_eV": null}], "capture_of_a_carrier": {"check_of_the_relaxation_energy": {"method": "r²SCAN+rVV10 in VASP, on its own structures, corrected for each cell's size", "in_the_first_supercell_at_one_k_point_eV": 0.13, "in_128_atoms_with_four_k_points_eV": 0.15}, "charge_before": 2, "captures": "electron", "zero_phonon_line_eV": 0.82, "relaxation_energy_eV": 0.16, "mean_phonon_energy_meV": 18, "huang_rhys_factor": 8.9, "classical_barrier_to_nonradiative_capture_eV": 0.68, "emission_peak_if_radiative_eV": 0.66, "emission_width_at_300_K_eV": 0.22}}}, "DD-RSH-CAM": {"method": {"name": "DD-RSH-CAM supercell at one k-point, with the atoms relaxed from where r²SCAN+rVV10 left them after a search in PBEsol, and also from where the other hybrid did, and corrected for its size, with r²SCAN+rVV10's changes of energy in a larger supercell of 128 atoms at four k-points", "program": "Our DFT code, after the semilocal runs in VASP 6.6.1, with our own scripts for the search, the relaxations and the size correction", "known_error": "As it's run here, against 9 measured levels of interstitials (all in Si or Ge), this method was 0.23 eV off on average, or 20% of the gap (54% at worst), and mostly too high, where guessing mid-gap is 26% off. Any that it didn't find in the gap (2) count as at its edge. That missed our pass mark, since it lacked over a fifth of the levels. It gave no value for 1 more. The tests of the method as it's run here weren't blind: the calculation, and our rules for which values count, were refined after results on those cases had been seen, though nothing was fitted to them."}, "values": {"host_band_gap_eV": 1.45, "stable_charges": [2, 1, 0], "further_charges_may_be_stable": true, "transition_levels": [{"charges": "+2/+1", "above_valence_band_eV": 0.71, "below_conduction_band_eV": 0.74}, {"charges": "+1/0", "above_valence_band_eV": null, "below_conduction_band_eV": null}], "capture_of_a_carrier": {"check_of_the_relaxation_energy": {"method": "r²SCAN+rVV10 in VASP, on its own structures, corrected for each cell's size", "in_the_first_supercell_at_one_k_point_eV": 0.13, "in_128_atoms_with_four_k_points_eV": 0.15}, "charge_before": 2, "captures": "electron", "zero_phonon_line_eV": 0.74, "relaxation_energy_eV": 0.18, "mean_phonon_energy_meV": 19, "huang_rhys_factor": 9.7, "classical_barrier_to_nonradiative_capture_eV": 0.41, "emission_peak_if_radiative_eV": 0.55, "emission_width_at_300_K_eV": 0.23}}}}, "agreement": "The functionals r²SCAN+rVV10, HSE06 and DD-RSH-CAM agree that this defect can turn positive (a donor level), and that it is stable at a charge of +2, +1 and 0. A level counts here however deep it is, and needn't dope the crystal. Further charges may be stable in each. The one level that can be compared is (+2/+1): r²SCAN+rVV10, HSE06 and DD-RSH-CAM put it 20%, 29% and 49% of the way up their gaps, and differ by 29% of the gap. Levels that aren't settled in r²SCAN+rVV10, HSE06 and DD-RSH-CAM are left out of this comparison, and may differ more. These results aren't independent: the hybrids start from r²SCAN+rVV10's structures and spins, or from each other's, and try no other charge, and r²SCAN+rVV10 takes HSE06's band edges.", "formation_energy_from_the_elements_in_mid_gap": {"about": "The guest comes from its element at 0 K, and any atom that it replaces returns to its own, so no compound limits their chemical potentials. The Fermi level is in the middle of HSE06's gap, and each method has its own lowest charge there. The elements have r²SCAN's structures and magnetic orders in each method, but for weak moments and moves worth under 0.05 eV, and any change that r²SCAN found in a larger supercell is added in each. Unless it's noted otherwise, the r²SCAN and rev-vdW-DF2 values are VASP's, shifted by our DFT code's difference from it on single points in r²SCAN. The HSE06 value comes from the same code and supercells as its levels, with no dispersion forces. The rev-vdW-DF2 value comes from single points in VASP on r²SCAN's structures and spins, at each charge within 0.5 eV of the lowest in r²SCAN. HSE06's and rev-vdW-DF2's formation energies haven't been checked against measurements.", "r²SCAN+rVV10": {"program": "VASP, shifted towards our DFT code", "charge": 1, "energy_eV": 0.89}, "HSE06": {"no_value": "It isn't settled in this method."}, "rev-vdW-DF2": {"program": "VASP, shifted towards our DFT code", "charge": 1, "energy_eV": 1.44}, "agreement": {"on_the_sign": "they agree", "spread_eV": 0.55, "spread_as_percent_of_the_mean_size": 47}}, "explaining_quantities": {"about": "These are for the first supercell, and the charges that came out stable, except those whose energy is only an estimate. Each functional relaxes from the last one's structure, and stops once it's predicted to gain under 8 meV more (16 in r²SCAN, after its first step), so distances may be a few hundredths of an Å off its own minimum, or still the last one's. One k-point can split bonds that should be equal, by as much as 6% for a soft centre in a narrow gap, and so a splitting of that size doesn't show a real distortion. A guest's move off its site may be false too. Orbitals are Kohn–Sham ones at the supercell's one k-point, which misses the band edges, and count from that functional's own valence-band top with no correction for the cell's charge, so they aren't transition levels. The nearest atoms needn't all be bonded.", "host_band_edges_on_r²SCAN+rVV10's_structure_with_the_mean_potentials_aligned": {"r²SCAN+rVV10": {"valence_band_top_eV": 0.0, "conduction_band_bottom_eV": 0.79}, "HSE06": {"valence_band_top_eV": -0.2, "conduction_band_bottom_eV": 0.96}}, "host_static_permittivity_in_r²SCAN_principal_values": [7.6, 10.7, 10.7], "r²SCAN+rVV10": {"moments_and_shares": "within VASP's atomic spheres", "by_charge": {"+2": {"nearest_atoms_Å": {"Se": [2.66, 2.71, 2.72, 2.72, 2.77, 2.79], "In": [3.19]}, "largest_move_of_a_host_atom_Å": 0.39, "the_cell's_moment_μB": 4, "moment_on_the_guest_μB": 3.46, "highest_filled_orbital": {"eV": -0.18, "percent_on_the_guest": 47}, "lowest_empty_orbital": {"eV": 0.28, "percent_on_the_guest": 64}}, "+1": {"nearest_atoms_Å": {"Se": [2.71, 2.72, 2.74, 2.75, 2.77, 2.81], "In": [3.13]}, "largest_move_of_a_host_atom_Å": 0.31, "the_cell's_moment_μB": 5, "moment_on_the_guest_μB": 3.77, "highest_filled_orbital": {"eV": 0.61, "percent_on_the_guest": 71}, "lowest_empty_orbital": {"eV": 1.45, "percent_on_the_guest": 6}}}}, "HSE06": {"moments_and_shares": "Hirshfeld's and Voronoi's, in our DFT code", "by_charge": {"+2": {"nearest_atoms_Å": {"Se": [2.67, 2.72, 2.73, 2.74, 2.8, 2.82], "In": [3.21]}, "largest_move_of_a_host_atom_Å": 0.4, "the_cell's_moment_μB": 4, "moment_on_the_guest_μB": 3.78, "highest_filled_orbital": {"eV": -0.24, "percent_on_the_guest": 1}, "lowest_empty_orbital": {"eV": 1.04, "percent_on_the_guest": 55}}, "+1": {"nearest_atoms_Å": {"Se": [2.75, 2.75, 2.77, 2.78, 2.8, 2.84], "In": [3.13]}, "largest_move_of_a_host_atom_Å": 0.3, "the_cell's_moment_μB": 5, "moment_on_the_guest_μB": 4.3, "highest_filled_orbital": {"eV": 0.38, "percent_on_the_guest": 57}, "lowest_empty_orbital": {"eV": 1.86, "percent_on_the_guest": 8}}}}, "DD-RSH-CAM": {"moments_and_shares": "Hirshfeld's and Voronoi's, in our DFT code", "by_charge": {"+2": {"nearest_atoms_Å": {"Se": [2.68, 2.73, 2.74, 2.75, 2.81, 2.83], "In": [3.22]}, "largest_move_of_a_host_atom_Å": 0.41, "the_cell's_moment_μB": 4, "moment_on_the_guest_μB": 3.8, "highest_filled_orbital": {"eV": -0.27, "percent_on_the_guest": 0}, "lowest_empty_orbital": {"eV": 1.96, "percent_on_the_guest": 36}}, "+1": {"nearest_atoms_Å": {"Se": [2.76, 2.76, 2.78, 2.8, 2.81, 2.85], "In": [3.14]}, "largest_move_of_a_host_atom_Å": 0.31, "the_cell's_moment_μB": 5, "moment_on_the_guest_μB": 4.42, "highest_filled_orbital": {"eV": 0.0, "percent_on_the_guest": 40}, "lowest_empty_orbital": {"eV": 2.18, "percent_on_the_guest": 7}}}}}, "structure": {"host": {"relaxed_in": "r²SCAN+rVV10", "relaxed_by": "our DFT code", "cell": {"a": 4.019, "c": 25.252}, "sites": [["In", "3a", 0, 0, 0], ["In", "3a", 0, 0, 0.1103], ["Se", "3a", 0, 0, 0.2832], ["Se", "3a", 0, 0, 0.4938]], "starting_structure": "a calculated one from the Materials Project"}, "defect_in_r²SCAN+rVV10": {"supercell_vectors_Å": [[-8.038, 2.32, -8.417], [-2.01, -8.122, -8.417], [-10.048, 1.16, 8.417]], "the_16_nearest_atoms_from_the_guest_by_charge_Å": {"+2": [["Se", -1.85, 1.05, -1.59], ["Se", -1.87, -1.1, 1.62], ["Se", 1.88, -1.08, 1.63], ["Se", 1.95, 1.06, -1.59], ["Se", 0.0, 2.22, 1.65], ["Se", 0.05, -2.31, -1.57], ["In", -0.01, 0.03, 3.19], ["In", -1.99, -1.26, -2.93], ["In", 0.05, 2.34, -2.95], ["In", 2.07, -1.24, -2.94], ["Se", 0.05, 4.58, -1.55], ["Se", -3.98, -2.32, -1.57], ["Se", -4.03, 2.31, 1.54], ["In", -4.03, 0.01, 2.81], ["Se", 4.03, -2.34, -1.56], ["Se", 4.05, 2.31, 1.56]], "+1": [["Se", 0.06, 2.17, 1.63], ["Se", -1.89, 1.09, -1.63], ["Se", -1.86, -1.16, 1.63], ["Se", 0.07, -2.27, -1.55], ["Se", 1.99, 1.08, -1.59], ["Se", 1.98, -1.17, 1.62], ["In", 0.06, -0.05, 3.13], ["In", -1.97, -1.23, -2.93], ["In", 0.07, 2.33, -2.95], ["In", 2.09, -1.22, -2.92], ["Se", 0.07, 4.56, -1.55], ["Se", -3.97, 2.27, 1.53], ["Se", -3.92, -2.35, -1.56], ["In", -1.99, 3.43, 2.82], ["In", -3.98, -0.03, 2.83], ["In", 2.09, 3.44, 2.83]]}}}, "notes": {"on all the methods": ["Charges from +4 to −2 were calculated, in a supercell of 48 atoms whose images lie 11.9 Å apart. There, at one mean-value k-point, away from Γ, VASP relaxed 98 defect structures with PBEsol, and then, with r²SCAN+rVV10, the best at each charge that the defect held. A relaxation stops, often at its first step in the second functional, once it is predicted to gain under 4 meV more in the first or 8 meV in the second (16 after its first step), and that gain is counted. One that runs out of steps may have up to 50 meV left. The size correction (after Kumagai and Oba) uses a static permittivity of 7.6 to 10.7 by axis. Of the structures in PBEsol, 36 began from random places, at charges of +2, +1 and 0, and one of these came to no usable end. Where PBEsol left other forms near the best there, the lowest few were relaxed in r²SCAN+rVV10 too. Last, three in PBEsol began from the best structure of a nearby charge. That stage, with its finds carried to nearby charges, lowered the first supercell's own state by 0.06 eV at 0.", "Only its likeliest places and some random ones were calculated, so a lower one may have been missed.", "A guest that takes a host atom's site, and leaves that atom between the others, can count as this defect too, but the search often misses such forms. The values aren't compared with those of the two as separate defects, which may cost less.", "Only the nearest neighbours are listed, so longer bonds may be left out.", "Every value leaves out spin–orbit coupling, which in r²SCAN+rVV10 narrows the host's gap by 0.02 eV (3%).", "The host was relaxed with its symmetry kept. On a coarser k-mesh that both codes took, VASP's gap with the supercell's PAW files differs from our DFT code's in HSE06 by −0.017 eV (−1.5%), and in DD-RSH-CAM by −0.008 eV (−0.5%).", "DD-RSH-CAM's share of exact exchange comes from the electronic permittivity in r²SCAN, and wasn't made self-consistent. Fitted to the screening in the random-phase approximation on r²SCAN's bands, its inverse range is 1.18 Å⁻¹.", "The search can still miss a lower structure. In 91 settled defects of a random sample, twelve further random starting structures at each charge that they held lowered the least energy at some Fermi level by over 0.1 eV in 11, in r²SCAN's first supercell. The median of those falls was 0.4 eV (17% of the gap), and the largest 1.9 eV. Counting unstable charges too, 27 of 424 states fell by over 0.1 eV. This record's values include no such further random structures.", "At a charge of 0, the stage with random starts replaced the search's earlier state, for a gain of under 0.5 eV. That earlier state didn't go on to any larger supercell or hybrid, where it could be the lower. ", "To scale any error here, 0.1 eV is 8.7% of this crystal's gap in HSE06. The tests and other runs of ours that the methods' notes cite mostly used earlier builds of the programs."], "on r²SCAN+rVV10": ["Aligned by the mean electrostatic potential, HSE06's valence-band top lies 0.20 eV below r²SCAN+rVV10's, and its conduction-band bottom 0.17 eV above r²SCAN+rVV10's, whose gap is 0.79 eV with the supercell's settings. Unless it is said below, a deep level stays put while those edges move, so its depth changes by that edge's shift.", "With r²SCAN+rVV10, VASP also relaxed the states that are stable or nearly so in a larger supercell, of 128 atoms whose images lie 16.1 Å apart, and corrected them likewise. That changed their energies by −0.03 eV at +2 and 0.00 eV at +1. In that cell they and the perfect crystal were last relaxed with four k-points in place of one, which by itself changed their energies by up to 0.02 eV. The results include those changes, while the structures and the relaxation that follows a capture are the first cell's. Any other charge takes the change of the nearest one that was repeated. Counting from the valence-band top, the first cell alone gave (+2/+1) at 0.20 eV; (+1/0) not settled.", "The level (+1/0) isn't given: a further electron may well be held like the one before it, but this method can't show how deeply. It isn't known whether the defect can turn negative.", "At a charge of +2, with four unpaired electrons and 93% of the atoms' spin on one Cr, it has 6 Se at 2.66 to 2.79 Å and 1 In at 3.19 Å. At a charge of +1, with five unpaired electrons and 92% of the atoms' spin on one Cr, it has 6 Se at 2.71 to 2.81 Å and 1 In at 3.13 Å.", "From its element at 0 K, whatever else that would form, it costs 0.20 eV less.", "At a charge of +2 the defect can capture an electron from the conduction-band bottom, which frees 0.93 eV. The atoms then move, by 2.7 amu^½ Å in mass-weighted distance, and give 0.13 eV to phonons, so the emission peaks at 0.80 eV. Of that relaxation, 0.04 eV is the correction for the cell's size, mostly for the ions' polarisation beyond it. The motion and its forces are only those within the cell. By the forces that set off that motion, the phonons' mean energy is 18 meV, and so the Huang–Rhys factor is 7.2. That makes the band 0.11 eV wide at half its height in the cold, and 0.19 eV at 300 K. The two states' parabolas cross 1.3 eV up, which is the classical barrier to capture without light. Any error in HSE06's gap passes into these energies. Stiff modes rule the phonons' mean energy, so the Huang–Rhys factor is a lower bound. This isn't the light of a transition within Cr's own d or f shells, which wasn't calculated. In our tests of an earlier version of this method in GaN, emission peaks were 0.15 to 0.9 eV too low, or 4 to 26% of its gap.", "Where Cr has a partly filled d or f shell, its levels are less sure, since r²SCAN misplaces such a shell. That near the valence-band top, and at so high a charge, (+2/+1) may not lie in the gap at all, given the error of the correction for the cell's size.", "These further numbers aren't settled. By r²SCAN+rVV10's own states, at +4, +3, +2, +1, 0, −1 and −2, (+1/0) lies 0.30 eV inside the conduction band.", "These numbers aren't settled, and are only for information. With the Fermi level at the valence-band top, the formation energy came out at 1.65 eV or less at a charge of 0. A bound isn't a run's energy, but that of the next charge with a weakly bound carrier added.", "With the Fermi level at the valence-band top, the formation energy is 2.30 eV at a charge of +4, 3.45 eV at −1 and 5.36 eV at −2. By these runs those charges are never stable, and in a larger cell the defect may not keep them.", "The size correction reaches 1.7 eV in the first supercell, so the energy at a charge of +3 is less sure.", "The chemical potentials rest on energies at 0 K in r²SCAN+rVV10, by our DFT code, of the elements, the host and any competing phases, each relaxed within its symmetry and searched for lower magnetic states in small cells. Those phases were picked from lists of known and predicted crystals by earlier calculations and learned potentials' estimates, so one may have been missed. Unmeasured cells that seem to be only the host with a little of the guest weren't counted."], "on HSE06": ["Our DFT code then relaxed the perfect cell and nine of the defect's structures in HSE06, on the same lattice but without dispersion forces. The perfect cell's atoms moved by up to 0.02 Å, which gained 0.04 eV, and the defect's structures were given the same moves beforehand. The valence-band top and the gap of 1.15 eV are HSE06's by our DFT code for the crystal's own cell, whose atoms were relaxed likewise, but on a k-mesh and with its symmetry kept. That narrowed the gap by 0.01 eV.", "At each structure's end our DFT code searched for a lower electronic state, with the net spin free. The atoms were held in that search, so it can miss a state that is lower only once they have moved. For the states that count it found none more than 0.03 eV lower.", "At a charge of 0 the defect was also relaxed from the structure and spin that it has in DD-RSH-CAM, which gave no clearly lower state that it holds tightly.", "With r²SCAN+rVV10, VASP also relaxed the states that are stable or nearly so in a larger supercell, of 128 atoms whose images lie 16.1 Å apart, and corrected them likewise. That changed their energies by −0.03 eV at +2 and 0.00 eV at +1. In that cell they and the perfect crystal were last relaxed with four k-points in place of one, which by itself changed their energies by up to 0.02 eV. HSE06 wasn't run in that cell, and its energies at those charges are given the same changes. Any other charge takes the change of the nearest one that was repeated.", "As the Fermi level rises through the gap, the defect's charge goes from +2 to +1, then 0. (+2/+1) lies 0.33 eV above the valence-band top and 0.82 eV below the conduction-band bottom. (+1/0) isn't settled: at a charge of 0, a further electron may well be held like the one before it, but this method can't show by how much. It isn't known whether the defect can turn negative.", "Counting from the valence-band top, the study from r²SCAN+rVV10's energies, in HSE06's gap of 1.16 eV on r²SCAN's structure, has (+2/+1) at 0.23 eV; (+1/0) not settled.", "At a charge of +2, with four unpaired electrons and 93% of the atoms' spin on one Cr, it has 6 Se at 2.67 to 2.82 Å and 1 In at 3.21 Å. At a charge of +1, with five unpaired electrons and 86% of the atoms' spin on one Cr, it has 6 Se at 2.75 to 2.84 Å and 1 In at 3.13 Å.", "In HSE06 some of the charge is in a band at a charge of +4 and +3, so those are left out.", "The defect's own relaxation in HSE06 gained 0.01 eV at +2, 0.01 eV at +1, 0.02 eV at 0, 0.03 eV at −1 and 0.03 eV at −2.", "At a charge of +2 the defect can capture an electron from the conduction-band bottom, which frees 0.82 eV. The atoms then move, by 3.0 amu^½ Å in mass-weighted distance, and give 0.16 eV to phonons, so the emission peaks at 0.66 eV. Of that relaxation, 0.04 eV is the correction for the cell's size, mostly for the ions' polarisation beyond it. The motion and its forces are only those within the cell. By the forces that set off that motion, the phonons' mean energy is 18 meV, and so the Huang–Rhys factor is 8.9. That makes the band 0.13 eV wide at half its height in the cold, and 0.22 eV at 300 K. The two states' parabolas cross 0.68 eV up, which is the classical barrier to capture without light. Any error in HSE06's gap passes into these energies. Stiff modes rule the phonons' mean energy, so the Huang–Rhys factor is a lower bound. This isn't the light of a transition within Cr's own d or f shells, which wasn't calculated. This hybrid's light, as it's calculated here, wasn't checked against measurement.", "Where Cr has a partly filled d or f shell, its levels are less sure, since its starting structures and spins come from semilocal functionals, and a hybrid too can misplace such a shell.", "These further numbers aren't settled. By HSE06's own states, at +4, +3, +2, +1, 0, −1 and −2, (+1/0) lies 0.45 eV inside the conduction band."], "on DD-RSH-CAM": ["Our DFT code then relaxed the perfect cell and nine of the defect's structures in DD-RSH-CAM, on the same lattice but without dispersion forces. The perfect cell's atoms moved by up to 0.01 Å, which gained 0.04 eV, and the defect's structures were given the same moves beforehand. The valence-band top and the gap of 1.45 eV are DD-RSH-CAM's by our DFT code for the crystal's own cell, whose atoms were relaxed likewise, but on a k-mesh and with its symmetry kept. That narrowed the gap by 0.03 eV. DD-RSH-CAM's share of exact exchange falls from 100% at short range to 14% at long range, which is the inverse of the crystal's electronic permittivity, and is half way between at 0.4 Å.", "At each structure's end our DFT code searched for a lower electronic state, with the net spin free. The atoms were held in that search, so it can miss a state that is lower only once they have moved. For the states that count it found none more than 0.03 eV lower.", "At a charge of 0 the defect was also relaxed from the structure and spin that it has in HSE06, which gave no clearly lower state that it holds tightly.", "With r²SCAN+rVV10, VASP also relaxed the states that are stable or nearly so in a larger supercell, of 128 atoms whose images lie 16.1 Å apart, and corrected them likewise. That changed their energies by −0.03 eV at +2 and 0.00 eV at +1. In that cell they and the perfect crystal were last relaxed with four k-points in place of one, which by itself changed their energies by up to 0.02 eV. DD-RSH-CAM wasn't run in that cell, and its energies at those charges are given the same changes. Any other charge takes the change of the nearest one that was repeated.", "As the Fermi level rises through the gap, the defect's charge goes from +2 to +1, then 0. (+2/+1) lies 0.71 eV above the valence-band top and 0.74 eV below the conduction-band bottom. (+1/0) isn't settled: at a charge of 0, a further electron may well be held like the one before it, but this method can't show by how much. It isn't known whether the defect can turn negative.", "Counting from the valence-band top, the study from r²SCAN+rVV10's energies, in HSE06's gap of 1.2 eV, has (+2/+1) at 0.23 eV; (+1/0) not settled. That puts (+2/+1) 0.93 eV below HSE06's conduction-band bottom.", "At a charge of +2, with four unpaired electrons and 94% of the atoms' spin on one Cr, it has 6 Se at 2.68 to 2.83 Å and 1 In at 3.22 Å. At a charge of +1, with five unpaired electrons and 88% of the atoms' spin on one Cr, it has 6 Se at 2.76 to 2.85 Å and 1 In at 3.14 Å.", "In DD-RSH-CAM some of the charge is in a band at a charge of +4 and +3, so those are left out.", "The defect's own relaxation in DD-RSH-CAM gained 0.03 eV at +2, 0.04 eV at +1, 0.10 eV at 0, 0.06 eV at −1 and 0.07 eV at −2.", "At a charge of +2 the defect can capture an electron from the conduction-band bottom, which frees 0.74 eV. The atoms then move, by 3.0 amu^½ Å in mass-weighted distance, and give 0.18 eV to phonons, so the emission peaks at 0.55 eV. Of that relaxation, 0.05 eV is the correction for the cell's size, mostly for the ions' polarisation beyond it. The motion and its forces are only those within the cell. By the forces that set off that motion, the phonons' mean energy is 19 meV, and so the Huang–Rhys factor is 9.7. That makes the band 0.14 eV wide at half its height in the cold, and 0.23 eV at 300 K. The two states' parabolas cross 0.41 eV up, which is the classical barrier to capture without light. Any error in DD-RSH-CAM's gap passes into these energies. Stiff modes rule the phonons' mean energy, so the Huang–Rhys factor is a lower bound. This isn't the light of a transition within Cr's own d or f shells, which wasn't calculated. This hybrid's light, as it's calculated here, wasn't checked against measurement.", "Where Cr has a partly filled d or f shell, its levels are less sure, since its starting structures and spins come from semilocal functionals, and a hybrid too can misplace such a shell.", "These further numbers aren't settled. By DD-RSH-CAM's own states, at +4, +3, +2, +1, 0, −1 and −2, (+1/0) lies 0.32 eV inside the conduction band."]}, "run_times": ["HSE06 single point, with a search for lower states, in our DFT code, 2 runs (48 to 49 atoms): 372 to 415 s each on 8 vCPUs (AMD EPYC).", "HSE06 relaxation, with a search for lower states, in our DFT code, 11 runs (48 to 49 atoms): 412 to 2,580 s each on 8 vCPUs (AMD EPYC, Intel Xeon).", "HSE06 band edges of the host in our DFT code, 2 runs (4 atoms): 15 to 27 s each on 16 vCPUs (AMD EPYC, Intel Xeon).", "HSE06 relaxation of the host's own cell in our DFT code (4 atoms): 19 s on 8 vCPUs (Intel Xeon).", "DD-RSH-CAM single point, with a search for lower states, in our DFT code, 2 runs (48 to 49 atoms): 388 to 1,143 s each on 8 vCPUs (AMD EPYC, Intel Xeon).", "DD-RSH-CAM relaxation, with a search for lower states, in our DFT code, 12 runs (48 to 49 atoms): 1,008 to 8,917 s each on 8 vCPUs (AMD EPYC, Intel Xeon).", "DD-RSH-CAM band edges of the host in our DFT code, 2 runs (4 atoms): 19 to 27 s each on 16 vCPUs (AMD EPYC).", "DD-RSH-CAM relaxation of the host's own cell in our DFT code (4 atoms): 23 s on 8 vCPUs (Intel Xeon).", "HSE06 single point of a reference in our DFT code (2 atoms): 29 s on 8 vCPUs (AMD EPYC).", "r²SCAN+rVV10 single point, with a search for lower states, in our DFT code, 3 runs (48 to 49 atoms): 46 to 129 s each on 8 vCPUs (AMD EPYC).", "r²SCAN+rVV10 single point of a reference in our DFT code (2 atoms): 6 s on 8 vCPUs (AMD EPYC)."]}